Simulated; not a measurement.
{"formula": "CoNi4Rh4", "space_group": "I4/mmm", "property": "orbital make-up of the electronic states", "method": {"name": "r²SCAN, with Löwdin's projections of the states", "program": "our DFT code", "known_error": "In our tests on 61 crystals, our DFT code and VASP agreed within 0.05 eV on a centre and 1 point on a share nine times in ten, but another choice of orbitals often changes a share by 10 to 60% of itself, and typically moves a centre by 0.1 eV, or by 0.3 for an early metal's d and 0.7 for a metal's p."}, "notes": ["Our DFT code projects the states on free atoms' orbitals, made orthogonal by Löwdin's method, and our own script averages over energy, so counts and shares are approximate.", "A shell's centre is the mean energy of the middle 80% of its filled states, over all its element's atoms, and its marks are the means around their 10% and 90% points. Its count includes its share of the bonds, so a formally empty shell has one too.", "Energies are from the Fermi level, and states are counted down to −12 eV. A shell may have gaps between its marks, so its centre is a mean and needn't be a level. Weight in a distant band can pull a mark far out, and the centre too.", "Densities of states are of both spins, and are converged to about 5%, except beside narrow peaks and in dips. Those at the Fermi level are averaged over about 0.1 eV, so beside a steep edge they take in its tail.", "The rest of the states lies in shells that aren't named, such as most elements' outer s, or in no orbital, as between the atoms. Most metals' empty p shells aren't projected on, so their neighbours' counts and shares take in part of that weight.", "The remaining notes are on the crystal's structure and ground state.", "r²SCAN puts the magnetic metals Cr, Fe and Co too low in energy beside many of their compounds, so one that has been made can seem unstable, most of all where that element is among its competing phases.", "r²SCAN can give a metal moments that are too large, or that the real one lacks, and can choose the wrong order."], "caution": "The crystal's structure or ground state is in some doubt; see the notes after the results.", "structure": {"cell": {"a": 7.723, "c": 3.692}, "sites": [["Co", "2a", 0, 0, 0], ["Ni", "8h", 0.3368, 0.3368, 0], ["Rh", "8i", 0.3246, 0, 0]], "relaxed_in": "r²SCAN", "starting_structure": "a calculated one from the Alexandria database"}, "values": {"filled_shells": {"Co 3d": {"electrons_per_atom": 7.6, "centre_eV": -3.05, "lower_mark_eV": -5.0, "upper_mark_eV": -0.8}, "Ni 3d": {"electrons_per_atom": 8.7, "centre_eV": -2.12, "lower_mark_eV": -4.2, "upper_mark_eV": -0.6}, "Rh 4d": {"electrons_per_atom": 8.3, "centre_eV": -2.95, "lower_mark_eV": -5.2, "upper_mark_eV": -0.6}}, "states_at_the_fermi_level_per_eV_per_atom": 1.04, "mean_states_per_eV_per_atom_in_ranges_from_the_fermi_level": {"−1.5 to 0 eV": 1.74, "−0.3 to 0 eV": 1.45, "0 to 0.3 eV": 0.75, "0 to 1.5 eV": 0.87}, "shares_at_the_fermi_level_percent": {"Ni 3d": 46, "Rh 4d": 41, "Co 3d": 6, "the rest": 6}, "states_at_the_fermi_level_per_eV_per_atom_of_its_element": {"Co 3d": 0.56, "Ni 3d": 1.08, "Rh 4d": 0.97}}, "ground_state": {"method": "r²SCAN", "program": "our DFT code", "energy_above_hull_meV_per_atom": 22, "magnetic_order": "ferromagnetic"}, "notes_on_the_results": {"notes": ["Within 1.5 eV of the Fermi level the density of states, per eV and atom and averaged over about 0.1 eV, is highest (2.35) at the lower end of that range. Within 1.5 eV of the Fermi level it is lowest (0.33) at the upper end of that range.", "The remaining notes are on the crystal's structure and ground state.", "The ground state leaves out spin–orbit coupling, which is strong on Rh, and can change or remove the moments, and with them the order and any gap."]}, "run_times": {"this_property": ["Our DFT code, r²SCAN single point with density of states (9 atoms, 11×11×11 k-mesh, 20×20×20 k-mesh for the density of states, spin-polarised): 84 s on 16 vCPUs (AMD EPYC)."]}}